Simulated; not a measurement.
{"formula": "CaNi2As2", "space_group": "P4/nmm", "property": "Bader charges", "method": {"name": "r²SCAN, with Bader's analysis of the density", "program": "our DFT code", "known_error": "In our tests on over 100 crystals, our DFT code's and VASP's mean charges of an element differed by 0.01 e in the median, and by about 0.3 e at most, in perchlorates, where our DFT code's match a calculation with all the electrons."}, "notes": ["Sites are numbered by element in the order of the structure's list, and are given only where an element's atoms differ by 0.05 e or more.", "A Bader charge is not an oxidation state: in a salt it's usually smaller, and in an alloy it also counts how the atoms share the space.", "Our own script averages the atoms' charges, and gives any maximum of the density on a bond between two like atoms of a non-metal or metalloid to those atoms.", "Electrons between the atoms, as in an electride, count as an atom's unless the density has a maximum there."], "caution": "The crystal's structure or ground state is in some doubt; see the notes after the results.", "structure": {"origin_choice": 2, "cell": {"a": 4.125, "c": 9.511}, "sites": [["Ca", "2c", 0.25, 0.25, 0.2478], ["Ni", "2a", 0.75, 0.25, 0], ["Ni", "2c", 0.25, 0.25, 0.6221], ["As", "2b", 0.75, 0.25, 0.5], ["As", "2c", 0.25, 0.25, 0.8693]], "relaxed_in": "r²SCAN", "starting_structure": "a calculated one from the Alexandria database"}, "values": {"mean_charges_e": {"Ca": 1.41, "Ni": -0.11, "As": -0.59}, "charges_of_unlike_sites_e": {"Ni1": -0.05, "Ni2": -0.18, "As1": -0.42, "As2": -0.77}, "mean_basin_volumes_Å3": {"Ca": 12.9, "Ni": 13.8, "As": 20.2}}, "ground_state": {"method": "r²SCAN", "program": "our DFT code", "energy_above_hull_meV_per_atom": 9, "magnetic_order": "none"}, "notes_on_the_results": {"notes": ["The remaining notes are on the crystal's structure and ground state.", "The crystal lies 9 meV per atom above another structure of this formula, one from the Materials Project in space group I4/mmm."]}, "run_times": {"this_property": ["Our DFT code, r²SCAN single point with Bader charges (10 atoms, 576 k-points): 34 s on 4 vCPUs (AMD EPYC)."]}}